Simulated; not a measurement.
{"formula": "In3AlAs4", "space_group": "P-43m", "property": "a dopant's or impurity's charge states, levels and formation energy", "of": {"defect": "interstitial Mn"}, "series": ["Guests between the atoms in In3AlAs4 (P-43m)", "Mn between the atoms in different crystals"], "results": {"r²SCAN+rVV10": {"method": {"name": "r²SCAN+rVV10 supercell at one k-point, searched from several starting structures in PBEsol, corrected for its size, and set against HSE06's band edges, with the energies of the states that are stable or nearly so from a larger supercell of 96 atoms at four k-points", "program": "VASP 6.6.1 for the supercells and the alignment of the band edges, and our DFT code for the host's permittivities, gap in HSE06 and competing phases, with our own scripts for the search, the relaxations and the size correction", "known_error": "As it's run here, against 10 measured levels of interstitials (all in Si or Ge), this method was 0.08 eV off on average, or 7% of the gap (18% at worst), where guessing mid-gap is 27% off. Any that it didn't find in the gap (2) count as at its edge. That passed our mark. The tests of the method as it's run here weren't blind: the calculation, and our rules for which values count, were refined after results on those cases had been seen, though nothing was fitted to them. Formation energies were checked only for 8 interstitial 3d metals in Si, and were 0.43 eV (16%) from measured ones on average, and mostly too low.", "formation_energies": "They are VASP's, all lowered by 0.04 eV, which is our DFT code's difference from it on single points at a charge of +2, each with its own elements. That is because VASP's PAW files here are lighter."}, "values": {"host_band_gap_in_HSE06_eV": 1.04, "stable_charges": [2, 1], "further_charges_may_be_stable": true, "transition_levels": [{"charges": "+2/+1", "above_valence_band_eV": null, "below_conduction_band_eV": null}], "formation_energy_with_fermi_level_at_valence_band_top_eV": {"+2": -0.27, "+1": null}, "formation_energy_with_fermi_level_in_mid_gap_eV": 0.76, "growth_for_these_energies": {"favours_the_defect": "most", "chemical_potentials_from_elements_at_0_K_eV": {"Mn": -0.33}, "in_equilibrium_with": ["the phases into which the crystal would decompose, in its place", "elemental In", "solid InAs from the Materials Project", "solid Mn₂As from the Materials Project"]}, "unpaired_electrons": {"+2": 5}}, "bader_charges": {"method": "Bader's partition of r²SCAN+rVV10's density in our DFT code, on VASP's structures and spins, in units of e. They are usually much smaller than formal charges.", "by_the_cell's_charge": {"+2": {"guest": 0.92, "nearest_neighbours": [{"element": "In", "count": 4, "mean_charge": 0.83, "in_the_perfect_crystal": 0.84}, {"element": "Al", "count": 2, "mean_charge": 2.07, "in_the_perfect_crystal": 2.08}, {"element": "As", "count": 4, "mean_charge": -1.22, "in_the_perfect_crystal": -1.15}]}}}, "second_code": {"method": "Our DFT code repeated the stable states in r²SCAN+rVV10 as single points on VASP's structures and spins, with its own PAW files and its own energies of the elements. It then searched each for a lower electronic state, with the spin free and the atoms held. The structures, the band edges, any change in a larger supercell and any hydrogen-like estimate are taken from the first calculation, so those aren't checked.", "formation_energy_from_the_elements_in_mid_gap": {"VASP_eV": 0.47, "dft_eV": 0.43, "difference_as_percent": -8.0}, "search_by_charge": {"+2": "It found no state more than 0.05 eV lower."}}}, "HSE06": {"method": {"name": "HSE06 supercell at one k-point, with the atoms relaxed from where r²SCAN+rVV10 left them after a search in PBEsol, and corrected for its size, with r²SCAN+rVV10's changes of energy in a larger supercell of 96 atoms at four k-points", "program": "Our DFT code, after the semilocal runs in VASP 6.6.1, with our own scripts for the search, the relaxations and the size correction", "known_error": "As it's run here, against 9 measured levels of interstitials (all in Si or Ge), this method was 0.13 eV off on average, or 12% of the gap (28% at worst), where guessing mid-gap is 26% off. Any that it didn't find in the gap (2) count as at its edge. That missed our pass mark, since it lacked over a fifth of the levels. It gave no value for 1 more. The tests of the method as it's run here weren't blind: the calculation, and our rules for which values count, were refined after results on those cases had been seen, though nothing was fitted to them."}, "values": {"host_band_gap_eV": 1.04, "stable_charges": null, "transition_levels": [{"charges": "+2/+1", "above_valence_band_eV": null, "below_conduction_band_eV": null}, {"charges": "+1/0", "above_valence_band_eV": null, "below_conduction_band_eV": null}]}}, "DD-RSH-CAM": {"method": {"name": "DD-RSH-CAM supercell at one k-point, with the atoms relaxed from where r²SCAN+rVV10 left them after a search in PBEsol, and corrected for its size, with r²SCAN+rVV10's changes of energy in a larger supercell of 96 atoms at four k-points", "program": "Our DFT code, after the semilocal runs in VASP 6.6.1, with our own scripts for the search, the relaxations and the size correction", "known_error": "As it's run here, against 9 measured levels of interstitials (all in Si or Ge), this method was 0.23 eV off on average, or 20% of the gap (54% at worst), and mostly too high, where guessing mid-gap is 26% off. Any that it didn't find in the gap (2) count as at its edge. That missed our pass mark, since it lacked over a fifth of the levels. It gave no value for 1 more. The tests of the method as it's run here weren't blind: the calculation, and our rules for which values count, were refined after results on those cases had been seen, though nothing was fitted to them."}, "values": {"host_band_gap_eV": 1.15, "stable_charges": null, "transition_levels": [{"charges": "+2/+1", "above_valence_band_eV": null, "below_conduction_band_eV": null}, {"charges": "+1/0", "above_valence_band_eV": null, "below_conduction_band_eV": null}]}}}, "agreement": "This defect has settled charges or levels only in r²SCAN+rVV10, so no other functional confirms them.", "formation_energy_from_the_elements_in_mid_gap": {"about": "The guest comes from its element at 0 K, and any atom that it replaces returns to its own, so no compound limits their chemical potentials. The Fermi level is in the middle of HSE06's gap, and each method has its own lowest charge there. The elements have r²SCAN's structures and magnetic orders in each method, but for weak moments and moves worth under 0.05 eV, and any change that r²SCAN found in a larger supercell is added in each. Unless it's noted otherwise, the r²SCAN and rev-vdW-DF2 values are VASP's, shifted by our DFT code's difference from it on single points in r²SCAN. The HSE06 value comes from the same code and supercells as its levels, with no dispersion forces. The rev-vdW-DF2 value comes from single points in VASP on r²SCAN's structures and spins, at each charge within 0.5 eV of the lowest in r²SCAN. HSE06's and rev-vdW-DF2's formation energies haven't been checked against measurements.", "r²SCAN+rVV10": {"program": "VASP, shifted towards our DFT code", "charge": 2, "energy_eV": 0.43}, "HSE06": {"no_value": "It isn't settled in this method."}, "rev-vdW-DF2": {"program": "VASP, shifted towards our DFT code", "charge": 2, "energy_eV": 1.07}, "agreement": {"on_the_sign": "they agree", "spread_eV": 0.64, "spread_as_percent_of_the_mean_size": 85}}, "explaining_quantities": {"about": "These are for the first supercell, and the charges that came out stable, except those whose energy is only an estimate. Each functional relaxes from the last one's structure, and stops once it's predicted to gain under 8 meV more (16 in r²SCAN, after its first step), so distances may be a few hundredths of an Å off its own minimum, or still the last one's. One k-point can split bonds that should be equal, by as much as 6% for a soft centre in a narrow gap, and so a splitting of that size doesn't show a real distortion. A guest's move off its site may be false too. Orbitals are Kohn–Sham ones at the supercell's one k-point, which misses the band edges, and count from that functional's own valence-band top with no correction for the cell's charge, so they aren't transition levels. The nearest atoms needn't all be bonded.", "host_band_edges_on_r²SCAN+rVV10's_structure_with_the_mean_potentials_aligned": {"r²SCAN+rVV10": {"valence_band_top_eV": 0.0, "conduction_band_bottom_eV": 0.74}, "HSE06": {"valence_band_top_eV": -0.17, "conduction_band_bottom_eV": 0.87}}, "host_static_permittivity_in_r²SCAN_principal_values": [13.6, 13.6, 13.6], "r²SCAN+rVV10": {"moments_and_shares": "within VASP's atomic spheres", "by_charge": {"+2": {"nearest_atoms_Å": {"As": [2.56, 2.56, 2.57, 2.57], "Al": [3.06, 3.07], "In": [3.11, 3.11, 3.11, 3.11]}, "largest_move_of_a_host_atom_Å": 0.13, "the_cell's_moment_μB": 5, "moment_on_the_guest_μB": 4.16, "highest_filled_orbital": {"eV": -0.5, "percent_on_the_guest": 7}, "lowest_empty_orbital": {"eV": 1.43, "percent_on_the_guest": 62}}}}, "HSE06": {"moments_and_shares": "Hirshfeld's and Voronoi's, in our DFT code", "by_charge": {"+2": {"is_settled": false, "nearest_atoms_Å": {"As": [2.58, 2.58, 2.58, 2.58], "Al": [3.07, 3.07], "In": [3.11, 3.11, 3.11, 3.11]}, "largest_move_of_a_host_atom_Å": 0.12, "the_cell's_moment_μB": 5, "moment_on_the_guest_μB": 4.33, "highest_filled_orbital": {"eV": -0.58, "percent_on_the_guest": 2}, "lowest_empty_orbital": {"eV": 2.01, "percent_on_the_guest": 24}}}}, "DD-RSH-CAM": {"moments_and_shares": "Hirshfeld's and Voronoi's, in our DFT code", "by_charge": {"+2": {"is_settled": false, "nearest_atoms_Å": {"As": [2.6, 2.6, 2.6, 2.6], "Al": [3.07, 3.07], "In": [3.11, 3.11, 3.12, 3.12]}, "largest_move_of_a_host_atom_Å": 0.13, "the_cell's_moment_μB": 5, "moment_on_the_guest_μB": 4.53, "highest_filled_orbital": {"eV": -0.59, "percent_on_the_guest": 1}, "lowest_empty_orbital": {"eV": 2.1, "percent_on_the_guest": 11}}}}}, "structure": {"host": {"relaxed_in": "r²SCAN+rVV10", "relaxed_by": "our DFT code", "cell": {"a": 5.973}, "sites": [["In", "3c", 0, 0.5, 0.5], ["Al", "1a", 0, 0, 0], ["As", "4e", 0.2392, 0.2392, 0.2392]], "starting_structure": "an ordered model of a disordered alloy, made by putting other elements into a structure from the Materials Project or the Crystallography Open Database and relaxing it with the learned potential PET-OMat"}, "defect_in_r²SCAN+rVV10": {"supercell_vectors_Å": [[-5.973, -5.973, 5.973], [-5.973, 5.973, 5.973], [-5.973, 0.0, -11.945]], "the_16_nearest_atoms_from_the_guest_by_charge_Å": {"+2": [["As", -1.57, -1.43, -1.43], ["As", 1.56, -1.44, 1.44], ["As", 1.56, 1.44, -1.44], ["As", -1.57, 1.44, 1.44], ["Al", 3.06, 0.01, 0.01], ["Al", -3.07, 0.01, 0.0], ["In", 0.0, -3.11, 0.0], ["In", 0.0, 0.0, -3.11], ["In", 0.0, 3.11, 0.0], ["In", 0.0, 0.0, 3.11], ["As", 4.43, 1.44, 1.45], ["As", -4.43, 1.44, -1.45], ["As", 4.45, -1.43, -1.42], ["As", -4.46, -1.43, 1.43], ["As", -1.58, 1.46, -4.56], ["As", 1.57, 1.46, 4.56]]}}}, "notes": {"on all the methods": ["Charges from +3 to −3 were calculated, in a supercell of 48 atoms whose images lie 10.3 Å apart. There, at one mean-value k-point, away from Γ, VASP relaxed 95 defect structures with PBEsol, and then, with r²SCAN+rVV10, the best at each charge that the defect held. A relaxation stops, often at its first step in the second functional, once it is predicted to gain under 4 meV more in the first or 8 meV in the second (16 after its first step), and that gain is counted. One that runs out of steps may have up to 50 meV left. The size correction (after Kumagai and Oba) uses a static permittivity of 13.6. Of the structures in PBEsol, 24 began from random places, at a charge of +2. An earlier best structure at each such charge was also relaxed further in PBEsol, towards a tolerance of 0.2 meV. Where PBEsol left other forms near the best there, the lowest few were relaxed in r²SCAN+rVV10 too. Last, nine in PBEsol began from the best structure of a nearby charge, which led to a lower state at a charge of +1. That stage, with its finds carried to nearby charges, lowered the first supercell's own state by 0.29 eV at +1.", "Only its likeliest places and some random ones were calculated, so a lower one may have been missed.", "A guest that takes a host atom's site, and leaves that atom between the others, can count as this defect too, but the search often misses such forms. The values aren't compared with those of the two as separate defects, which may cost less.", "Only the nearest neighbours are listed, so longer bonds may be left out.", "Every value leaves out spin–orbit coupling, which in r²SCAN+rVV10 narrows the host's gap by 0.10 eV (14%).", "The host was relaxed with its symmetry kept. On a coarser k-mesh that both codes took, VASP's gap with the supercell's PAW files differs from our DFT code's in HSE06 by −0.013 eV (−1.3%), and in DD-RSH-CAM by −0.074 eV (−6.4%). The conduction-band bottom is set by our DFT code's gap, so depths below it from VASP's cells would change by as much against VASP's own.", "DD-RSH-CAM's share of exact exchange comes from the electronic permittivity in r²SCAN, and wasn't made self-consistent. Fitted to the screening in the random-phase approximation on r²SCAN's bands, its inverse range is 1.17 Å⁻¹.", "The search can still miss a lower structure. In 91 settled defects of a random sample, twelve further random starting structures at each charge that they held lowered the least energy at some Fermi level by over 0.1 eV in 11, in r²SCAN's first supercell. The median of those falls was 0.4 eV (17% of the gap), and the largest 1.9 eV. Counting unstable charges too, 27 of 424 states fell by over 0.1 eV. This record's search had one more round than was tested there, and how often that still misses a structure wasn't measured.", "At a charge of +1, the search's last stage replaced its earlier state, for a gain of under 0.5 eV. That earlier state could still be the lower in a larger supercell or a hybrid.", "To scale any error here, 0.1 eV is 9.6% of this crystal's gap in HSE06. The tests and other runs of ours that the methods' notes cite mostly used earlier builds of the programs."], "on r²SCAN+rVV10": ["Aligned by the mean electrostatic potential, HSE06's valence-band top lies 0.17 eV below r²SCAN+rVV10's, and its conduction-band bottom 0.13 eV above r²SCAN+rVV10's, whose gap is 0.74 eV with the supercell's settings. Unless it is said below, a deep level stays put while those edges move, so its depth changes by that edge's shift.", "With r²SCAN+rVV10, VASP also relaxed the states that are stable or nearly so in a larger supercell, of 96 atoms whose images lie 14.6 Å apart, and corrected them likewise. That changed their energies by −0.04 eV at +2 and −0.05 eV at +1. In that cell they and the perfect crystal were last relaxed with four k-points in place of one, which by itself changed their energies by up to 0.01 eV. The results include those changes, while the structures are the first cell's. Any other charge takes the change of the nearest one that was repeated. Counting from the valence-band top, the first cell alone gave (+2/+1) not settled; (+1/0) not settled.", "The level (+2/+1) isn't given: a further electron may well be held like the one before it, but this method can't show how deeply. It isn't known whether the defect can turn negative.", "At a charge of +2, with five unpaired electrons and 93% of the atoms' spin on one Mn, it has 4 As at 2.57 Å, 2 Al at 3.06 Å and 4 In at 3.11 Å.", "These energies put the crystal 8 meV per atom above its competing phases of other formulas, which is within the functional's error, so it is taken as level with them, which narrows the chemical potentials' range or fixes them. From its element at 0 K, whatever else that would form, it costs 0.33 eV less.", "Where Mn has a partly filled d or f shell, its levels are less sure, since r²SCAN misplaces such a shell.", "These further numbers aren't settled. By r²SCAN+rVV10's own states, at +3, +2, +1, 0, −1, −2 and −3, (+2/+1) lies 0.20 eV inside the conduction band, and (+1/0) lies 0.66 eV inside the conduction band.", "Whether a charge more negative than +1 is stable isn't known, since that turns on an energy that this method can't give.", "These numbers aren't settled, and are only for information. With the Fermi level at the valence-band top, the formation energy came out at 0.74 eV or less at a charge of +1, 1.77 eV or less at 0, 4.66 eV at −1, 6.46 eV at −2 and 9.16 eV at −3. A bound isn't a run's energy, but that of the next charge with a weakly bound carrier added.", "With the Fermi level less than 0.14 eV above the valence-band top its energy is below zero, so it would form until it had pushed the Fermi level back.", "The chemical potentials rest on energies at 0 K in r²SCAN+rVV10, by our DFT code, of the elements, the host and any competing phases, each relaxed within its symmetry and searched for lower magnetic states in small cells. Those phases were picked from lists of known and predicted crystals by earlier calculations and learned potentials' estimates, so one may have been missed. Unmeasured cells that seem to be only the host with a little of the guest weren't counted."], "on HSE06": ["Our DFT code then relaxed the perfect cell and six of the defect's structures in HSE06, on the same lattice but without dispersion forces. The perfect cell's atoms hardly moved. The valence-band top and the gap of 1.04 eV are HSE06's by our DFT code for the crystal's own cell, whose atoms were relaxed likewise, but on a k-mesh and with its symmetry kept. That hardly changed the gap.", "At each structure's end our DFT code searched for a lower electronic state, with the net spin free. The atoms were held in that search, so it can miss a state that is lower only once they have moved. At a charge of −3 the state that counts is that search's, with four unpaired electrons, and lies 0.08 eV below the state with two unpaired electrons from which the search began, which is part of its gain on relaxing.", "With r²SCAN+rVV10, VASP also relaxed the states that are stable or nearly so in a larger supercell, of 96 atoms whose images lie 14.6 Å apart, and corrected them likewise. That changed their energies by −0.04 eV at +2 and −0.05 eV at +1. In that cell they and the perfect crystal were last relaxed with four k-points in place of one, which by itself changed their energies by up to 0.01 eV. HSE06 wasn't run in that cell, and its energies at those charges are given the same changes. Any other charge takes the change of the nearest one that was repeated.", "As the Fermi level rises through the gap, the defect's charge seems to go from +2 to +1, then 0. (+2/+1) isn't settled: at a charge of +1, a further electron may well be held like the one before it, but this method can't show by how much. (+1/0) isn't settled: at a charge of +1, a further electron may well be held like the one before it, but this method can't show by how much. It isn't known whether the defect can turn negative.", "Counting from the valence-band top, the study from r²SCAN+rVV10's energies, in the same gap, has (+2/+1) not settled; (+1/0) not settled. Not all of that study's levels are settled.", "At a charge of +2, with five unpaired electrons and 87% of the atoms' spin on one Mn, it has 4 As at 2.58 Å, 2 Al at 3.07 Å and 4 In at 3.11 Å.", "The defect's own relaxation in HSE06 gained 0.01 eV at +2, 0.01 eV at +1, 0.02 eV at 0, 0.03 eV at −1, 0.03 eV at −2 and 0.13 eV at −3.", "Where Mn has a partly filled d or f shell, its levels are less sure, since its starting structures and spins come from semilocal functionals, and a hybrid too can misplace such a shell.", "These further numbers aren't settled. By HSE06's own states, at +2, +1, 0, −1, −2 and −3, (+2/+1) lies 0.38 eV inside the conduction band, and (+1/0) lies 0.95 eV inside the conduction band."], "on DD-RSH-CAM": ["Our DFT code then relaxed the perfect cell and six of the defect's structures in DD-RSH-CAM, on the same lattice but without dispersion forces. The perfect cell's atoms hardly moved. The valence-band top and the gap of 1.15 eV are DD-RSH-CAM's by our DFT code for the crystal's own cell, whose atoms were relaxed likewise, but on a k-mesh and with its symmetry kept. That hardly changed the gap. DD-RSH-CAM's share of exact exchange falls from 100% at short range to 9% at long range, which is the inverse of the crystal's electronic permittivity, and is half way between at 0.4 Å.", "At each structure's end our DFT code searched for a lower electronic state, with the net spin free. The atoms were held in that search, so it can miss a state that is lower only once they have moved. At a charge of −3 the state that counts is that search's, with four unpaired electrons, and lies 0.86 eV below the state with two unpaired electrons from which the search began, which is part of its gain on relaxing.", "With r²SCAN+rVV10, VASP also relaxed the states that are stable or nearly so in a larger supercell, of 96 atoms whose images lie 14.6 Å apart, and corrected them likewise. That changed their energies by −0.04 eV at +2 and −0.05 eV at +1. In that cell they and the perfect crystal were last relaxed with four k-points in place of one, which by itself changed their energies by up to 0.01 eV. DD-RSH-CAM wasn't run in that cell, and its energies at those charges are given the same changes. Any other charge takes the change of the nearest one that was repeated.", "As the Fermi level rises through the gap, the defect's charge seems to go from +2 to +1, then 0. (+2/+1) isn't settled: at a charge of +1, a further electron may well be held like the one before it, but this method can't show by how much. (+1/0) isn't settled: at a charge of +1, a further electron may well be held like the one before it, but this method can't show by how much. It isn't known whether the defect can turn negative.", "Counting from the valence-band top, the study from r²SCAN+rVV10's energies, in HSE06's gap of 1.0 eV, has (+2/+1) not settled; (+1/0) not settled. Not all of that study's levels are settled.", "At a charge of +2, with five unpaired electrons and 91% of the atoms' spin on one Mn, it has 4 As at 2.60 Å, 2 Al at 3.07 Å and 4 In at 3.11 Å.", "The defect's own relaxation in DD-RSH-CAM gained 0.02 eV at +2, 0.06 eV at +1, 0.42 eV at 0, 0.23 eV at −1, 0.25 eV at −2 and 1.21 eV at −3.", "Where Mn has a partly filled d or f shell, its levels are less sure, since its starting structures and spins come from semilocal functionals, and a hybrid too can misplace such a shell.", "These further numbers aren't settled. By DD-RSH-CAM's own states, at +2, +1, 0, −1, −2 and −3, (+2/+1) lies 0.63 eV inside the conduction band, and (+1/0) lies 0.82 eV inside the conduction band. The energy of so spread an electron depends on the cell. At its one k-point, the perfect crystal's lowest empty level lies 1.33 eV above the conduction-band bottom, and the electron gains up to 0.16 eV by exchange with itself."]}, "run_times": ["HSE06 single point, with a search for lower states, in our DFT code (48 atoms): 199 s on 8 vCPUs (AMD EPYC).", "HSE06 relaxation, with a search for lower states, in our DFT code, 7 runs (48 to 49 atoms): 180 to 1,989 s each on 8 vCPUs (AMD EPYC, Intel Xeon).", "HSE06 band edges of the host in our DFT code, 2 runs (8 atoms): 14 to 26 s each on 16 vCPUs (AMD EPYC, Intel Xeon).", "HSE06 relaxation of the host's own cell in our DFT code (8 atoms): 22 s on 8 vCPUs (Intel Xeon).", "DD-RSH-CAM single point, with a search for lower states, in our DFT code (48 atoms): 219 s on 8 vCPUs (AMD EPYC).", "DD-RSH-CAM relaxation, with a search for lower states, in our DFT code, 8 runs (48 to 49 atoms): 167 to 3,677 s each on 8 vCPUs (AMD EPYC, Intel Xeon).", "DD-RSH-CAM band edges of the host in our DFT code, 2 runs (8 atoms): 13 to 25 s each on 16 vCPUs (AMD EPYC, Intel Xeon).", "DD-RSH-CAM relaxation of the host's own cell in our DFT code (8 atoms): 57 s on 8 vCPUs (Intel Xeon).", "HSE06 single point of a reference in our DFT code (29 atoms): 716 s on 8 vCPUs (AMD EPYC).", "r²SCAN+rVV10 single point, with a search for lower states, in our DFT code, 2 runs (48 to 49 atoms): 58 to 69 s each on 8 vCPUs (AMD EPYC, Intel Xeon).", "r²SCAN+rVV10 single point of a reference in our DFT code (29 atoms): 79 s on 8 vCPUs (AMD EPYC)."]}